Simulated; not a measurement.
{"formula": "V3Ir5", "space_group": "Cmmm", "property": "magnetic ground state among collinear orders", "method": {"name": "r²SCAN", "program": "dft", "known_error": "On metals of V to Ni other than oxides and halides in our tests, it told rightly whether a magnet has a net moment or is an antiferromagnet in 82 of 96, made strong magnets' net moments 14% too large on average, and gave moments to 13 of 22 that have no magnetic order. Its competing phases and elements may have used any of our builds. Put on one zero, their energies agreed within 0.13 meV per atom in nine of ten, but about one magnetic run in fifty ended in another state."}, "notes": ["The moments are spins alone, and a site's is that within a sphere whose radius is about 0.4 of its atom's shortest bond.", "A label such as V1 counts that element's sites, in the structure's order.", "The values with spin–orbit coupling rest on a further run, with no atom moved and the spins started along c. All the others leave it out.", "Plain r²SCAN's moments in the antiferromagnetic metals that we tested were about right where the measured ones are large, but 1 to 2 μB too high where those are about 2 μB or less. Plain r²SCAN also gives moments, small or large, to many metals that have no magnetic order."], "caution": "Some of these results are doubtful; see the notes after them.", "values": {"magnetic_order": "antiferromagnetic", "kind_of_order_is_decided_in_this_method": false, "net_moment_μB_per_formula_unit": 0.0, "site_moments_μB": {"V1": [0.81, -0.81], "V2": [0.42, -0.42]}, "with_spin_orbit": {"sizes_of_spin_moments_μB": {"V": {"from": 0.41, "to": 0.82}}}, "without_it_on_the_same_k_points": {"sizes_of_spin_moments_μB": {"V": {"from": 0.42, "to": 0.82}}}, "list_of_orders": [{"order": "the ground state's order (spins opposed in none of the V2–V2 pairs at 3.68 Å, all at 3.73 Å, none of the V1–V1 pairs at 3.83 Å and all at 5.37 Å)", "energy_meV_per_magnetic_atom": -0.5}, {"order": "parallel spins", "energy_meV_per_magnetic_atom": 0}, {"order": "spins opposed in all of the V2–V2 pairs at 3.68 Å, half at 3.73 Å, none of the V1–V1 pairs at 3.83 Å and half at 5.37 Å", "energy_meV_per_magnetic_atom": 1.8}]}, "structure": {"cell": {"a": 7.45, "b": 7.731, "c": 3.835}, "sites": [["V", "2a", 0, 0, 0], ["V", "4j", 0, 0.262, 0.5], ["Ir", "2b", 0.5, 0, 0], ["Ir", "4e", 0.25, 0.25, 0], ["Ir", "4h", 0.2405, 0, 0.5]], "relaxed_in": "r²SCAN", "starting_structure": "a calculated one from the Alexandria database"}, "ground_state": {"method": "r²SCAN", "program": "dft", "energy_above_hull_meV_per_atom": 43}, "notes_on_the_results": {"notes": ["By their coarse meshes of k-points, the list's energies can be several meV off.", "Another structure of this formula, one built by analogy with a form of V₃Rh₅, in space group Amm2, lies 16 meV per atom below the crystal.", "The magnetic order is undecided, since the lowest states are too close to rank with confidence. One of them has a net moment of 1.6 μB per formula unit, and the values are for another. Spins are parallel out to 3.68 Å, and opposed in all of the V2–V2 pairs at 3.73 Å and in none of the V1–V1 pairs at 3.83 Å. The spins form alternating (100) layers, 3.7 Å apart.", "This is the lowest state found from 14 collinear starts. The list's distances and energies, per V, are from rougher runs with fewer k-points, on the structure relaxed from parallel spins. With the full k-points, and relaxed only where that promised a gain, this state lies 0.5 meV per V below parallel spins. Relaxing this order promised next to no gain, so its structure is the one to which the parallel start relaxed. The list leaves out further states, from +5.8 up."]}}